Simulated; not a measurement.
{"formula": "Y4TeS3", "space_group": "P6_3/mmc", "property": "Bader charges", "method": {"name": "r²SCAN, with Bader's analysis of the density", "program": "our DFT code", "known_error": "In our tests on over 100 crystals, our DFT code's and VASP's mean charges of an element differed by 0.01 e in the median, and by about 0.3 e at most, in perchlorates, where our DFT code's match a calculation with all the electrons."}, "notes": ["Sites are numbered by element in the order of the structure's list, and are given only where an element's atoms differ by 0.05 e or more.", "A Bader charge is not an oxidation state: in a salt it's usually smaller, and in an alloy it also counts how the atoms share the space.", "Our own script averages the atoms' charges, and gives any maximum of the density on a bond between two like atoms of a non-metal or metalloid to those atoms.", "Electrons between the atoms, as in an electride, count as an atom's unless the density has a maximum there.", "The values leave out spin–orbit coupling."], "structure": {"cell": {"a": 3.978, "c": 26.832}, "sites": [["Y", "4e", 0, 0, 0.1724], ["Y", "4f", "1/3", "2/3", 0.0617], ["Te", "2c", "1/3", "2/3", 0.25], ["S", "2a", 0, 0, 0], ["S", "4f", "1/3", "2/3", 0.6169]], "relaxed_in": "r²SCAN", "starting_structure": "a calculated one from the Alexandria database"}, "values": {"mean_charges_e": {"Y": 1.69, "Te": -1.46, "S": -1.76}, "charges_of_unlike_sites_e": {"Y1": 1.64, "Y2": 1.73, "S1": -1.64, "S2": -1.83}, "mean_basin_volumes_Å3": {"Y": 15.8, "Te": 38.0, "S": 27.5}}, "ground_state": {"method": "r²SCAN", "program": "our DFT code", "energy_above_hull_meV_per_atom": 9, "magnetic_order": "none"}, "run_times": {"this_property": ["Our DFT code, r²SCAN single point with Bader charges (16 atoms, 294 k-points): 40 s on 4 vCPUs (AMD EPYC)."]}}